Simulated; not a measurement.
{"formula": "Cu2InSe2S", "space_group": "Cc", "property": "band gap", "method": {"name": "HSE06, without phonons or spin–orbit coupling, but for the values that name the coupling", "program": "dft", "known_error": "In our tests HSE06 closed several narrow gaps, of up to 0.3 eV, and an optical one of 0.75 eV. A zero can also be false where the real crystal has a lower symmetry."}, "notes": ["The calculation keeps the crystal's symmetry, so it could miss a gap that needs orbitals or charges to order, or atoms to pair."], "structure": {"cell": {"a": 6.89, "b": 11.831, "c": 6.841, "beta": 109.96}, "sites": [["Cu", "4a", 0, 0.0729, 0], ["Cu", "4a", 0.02, 0.2365, 0.5225], ["In", "4a", 0.0328, 0.4084, 0.0278], ["Se", "4a", 0.3768, 0.0943, 0.122], ["Se", "4a", 0.3842, 0.2681, 0.6501], ["S", "4a", 0.4153, 0.4188, 0.1504]], "relaxed_in": "r²SCAN", "starting_structure": "a calculated one from the Open Quantum Materials Database"}, "values": {"band_gap_eV": 0.0, "band_gap_with_spin_orbit_eV": 0.0}, "ground_state": {"method": "r²SCAN", "program": "dft", "energy_above_hull_meV_per_atom": 2, "band_gap_eV": 0.0, "magnetic_order": "none"}, "notes_on_the_results": {"notes": ["When HSE06 is made self-consistent with spin–orbit coupling, there is still no gap."]}, "run_times": {"this_property": ["HSE06 single point with band energies (12 atoms, 4×4×4 k-mesh, bands at 4 k-points): 3.2 min on 16 vCPUs (AMD EPYC).", "HSE06 single point (12 atoms, 4×4×4 k-mesh): 3.1 min on 16 vCPUs (AMD EPYC).", "r²SCAN+SOC single point with band energies (12 atoms, 5×5×5 k-mesh, with a search for the band edges over many further k-points): 64 s on 16 vCPUs (AMD EPYC).", "HSE06+SOC single point with band energies (12 atoms, 4×4×4 k-mesh, bands at 1 k-point): 17 min on 32 vCPUs (AMD EPYC).", "Together these used 11 vCPU-hours."]}}